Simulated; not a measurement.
{"molecule": "Fe(OAc)2", "what": "How bis(acetato)iron ionises, takes up an electron and breaks into ions, in the gas", "formula": "C4H6FeO4", "ligands": {"OAc": "acetato"}, "about": "Each species is calculated as one molecule in vacuum, in its lowest form found. Molecules are chosen to fill series, and some have never been made.", "series": ["The ions of M(OAc)2, in the gas", "The ions of FeX2, in the gas", "The ions of Fe(OAc)ₙ, in the gas", "Ions by the loss of OAc from M(OAc)2, in the gas", "Ions by the loss of X from FeX2, in the gas", "Ions by the loss of OAc from Fe(OAc)ₙ, in the gas"], "method": {"program": "PySCF 2.15.1, with density fitting. Our own code converges most of its orbitals, by direct minimisation, moves the atoms, and does some of its sums in a faster order.", "structures": "Relaxed in ωB97X-D3(BJ) and def2-TZVP (def2-SVP on C and H past 12 atoms), with core potentials beyond Kr, and with diffuse s and p functions for an anion. Differences of its forces gave the harmonic vibrations. Hirshfeld's charges and spins rest on spherical, spin-restricted Hartree–Fock atoms in their ground configurations, with fractional fillings.", "search": "A neutral's shapes, conformers and spins were searched with the learned potential OrbMol-v2, and then with DFT. Each ion was relaxed in its likely spins, first in def2-SVP, from the neutral's structure, from forms that the potential proposed and, with up to 8 atoms, from stretched and bent ones. It's the lowest form that any start reached, even if its bonds changed. Other isomers weren't searched for, and may lie lower. For Fe(OAc)2⁻, a low form with other bonds that the search had passed over was then tried in ωB97M-V. Whatever its spin, such a further form is given only if, with the shared terms, it's over 0.05 eV below the first in ωB97M-V, and below it in another functional too.", "energies": "Differences of single points on those structures, with all electrons and scalar relativity (X2C), in x2c-TZVPPall with diffuse s, p and d functions (on H, x2c-TZVPall with a diffuse s). Each electronic state is the lowest found in ωB97X-D3(BJ), and the other methods start from it. Open shells are unrestricted, and so is a singlet where that was found to lower it. The main method is ωB97M-V, whose VV10 term is added after convergence, and B2GP-PLYP is a double hybrid. Each species has the spin that is lowest in ωB97M-V, unless all three other functionals put another lower. PBE0, and r²SCAN more so, tend to spread a hole or an extra electron too widely, which makes such ions too stable. An anion counts only if it holds its electron, in ωB97M-V and at its own structure, since the energy of one that doesn't depends on the basis.", "shared_terms": "Every method's value includes the same spin–orbit shift, from two-component X2C with Boettger's screening, in a split-valence basis, with 30% exact and 70% non-collinear Slater exchange, whose spin part is scaled where a transition metal's spin would otherwise change. In tests that scaling itself lowered a state by up to 0.14 eV (2% of an ionisation energy), and which states had it isn't recorded. The shift can also miss much of a degenerate level's lowering, which matters most in small radicals of heavy metals. Adiabatic values and thresholds are for 0 K, with the same unscaled zero-point energies. Vertical ones have none. An affinity is positive where the anion lies below the neutral.", "neutrals_whose_search_was_refined_in_PBE0-D3(BJ)_in_dft": ["Fe(OAc)2", "Fe(OAc)", "OAc"]}, "checks_against_measurements": ["On 24 measured vertical ionisation energies of transition metals' compounds (d⁰ and d¹⁰ halides and oxides, metallocenes and two carbonyls), ωB97M-V is off by a mean of 0.22 eV (2.3%), which passes the limit of 5% that was set beforehand, as do its trends. It had no case like this one, so this counts as unchecked.", "On 23 measured adiabatic ionisation energies of transition metals' compounds (small oxides, carbonyls, Cp compounds and three monofluorides), ωB97M-V is off by a mean of 0.22 eV (2.9%), which passes the limit of 5% that was set beforehand, as do its trends. It had no case like this one, so this counts as unchecked.", "On 36 measured adiabatic electron affinities of transition metals' compounds (mostly oxides and carbonyls, with only two halides), ωB97M-V is off by a mean of 0.20 eV (9.8%), which passes the limit of 12% that was set beforehand, as do its trends. It had no case like this one, so this counts as unchecked.", "On 14 measured vertical detachment energies (two thirds of them of metal halides' closed-shell anions), ωB97M-V is off by a mean of 0.13 eV (2.7%), but that is too few to judge. It gave no value for 1 more. Its mean signed error is -2.0%, and its largest is 0.22 eV. Its differences between related molecules are 17% off, and 5 of the 5 that are clearly not zero have the right sign. The other methods' mean errors are PBE0-D3(BJ) 11.1% on 14, r²SCAN-D4 15.0% on 14, B2GP-PLYP-D3(BJ) 5.4% on 14, CCSD(T) 1.2% on 14.", "On 16 measured thresholds of dissociative ionisation (of halomethanes, three hydrides and three carbonyls), ωB97M-V is off by a mean of 0.25 eV (2.1%), which passes the limit of 3% that was set beforehand, as do its trends. It had no case like this one, so this counts as unchecked.", "Vertical affinities and the other thresholds have no check of their own."], "check_of_the_search": "120 of these molecules, of up to 25 atoms, were drawn at random and calculated again from other starts, with twice the search. Of 63 main-group ones, 59 kept their ionisation energies and adiabatic affinity within 0.05 eV (about 0.5% of an ionisation energy), and in 1 a value changed by over 0.2 eV or only one search found the ion. Of 57 with a transition metal, 54 kept their ionisation energies and adiabatic affinity within 0.05 eV (about 0.5% of an ionisation energy), and in none a value changed by over 0.2 eV or only one search found the ion.", "check_in_a_second_code": "Psi4 1.11 repeated ωB97M-V's single points for 56 small molecules drawn at random, from its own first guess and with no search for the electronic state. Of 99 adiabatic ionisation energies and affinities, 88 agree within 0.02 eV (about 0.2% of an ionisation energy, or 1% of an affinity), and 9 differ by over 0.1 eV. In 8 of those Psi4's total energies are the higher, as they would be if it stopped in a higher state. The median difference is 0.3 meV. ", "doubts": ["Some of these results are doubtful; see the notes after them."], "ionisation": {"vertical_ionisation_energy": {"eV": {"ωB97M-V": 8.81, "PBE0-D3(BJ)": 8.48, "r²SCAN-D4": 7.93, "B2GP-PLYP-D3(BJ)": 8.84}, "agreement": "They agree on its sign, and span 0.91 eV (10% of ωB97M-V's).", "of_which_eV": {"spin–orbit": 0.0}}, "adiabatic_ionisation_energy": {"eV": {"ωB97M-V": 8.29, "PBE0-D3(BJ)": 7.98, "r²SCAN-D4": 7.48, "B2GP-PLYP-D3(BJ)": 8.31}, "agreement": "They agree on its sign, and span 0.83 eV (10% of ωB97M-V's).", "of_which_eV": {"zero-point": 0.01, "spin–orbit": 0.0}}, "the_ion's_relaxation_from_the_neutral's_structure_in_ωB97M-V_eV": -0.54, "the_orbital_that_is_emptied_in_ωB97M-V": {"percent_on": {"Fe 3d": 94, "O 2p": 4}, "rms_radius_Å": 0.9, "without_that_electron_it_is_a": "sextet"}}, "attachment": {"vertical_electron_affinity": {"eV": {"ωB97M-V": 0.27, "PBE0-D3(BJ)": 0.22, "r²SCAN-D4": 0.53, "B2GP-PLYP-D3(BJ)": -0.23}, "agreement": "They disagree on its sign, and span 0.76 eV (281% of ωB97M-V's).", "of_which_eV": {"spin–orbit": 0.0}}, "adiabatic_electron_affinity": {"the_ion_is": "rearranged", "eV": {"ωB97M-V": 0.9, "PBE0-D3(BJ)": 0.79, "r²SCAN-D4": 0.98, "B2GP-PLYP-D3(BJ)": 0.7}, "agreement": "They agree on its sign, and span 0.28 eV (31% of ωB97M-V's).", "of_which_eV": {"zero-point": 0.04, "spin–orbit": 0.0}}, "anion's_vertical_detachment_energy": {"the_ion_is": "rearranged", "eV": {"ωB97M-V": 2.16, "PBE0-D3(BJ)": 1.96, "r²SCAN-D4": 2.17, "B2GP-PLYP-D3(BJ)": 1.88}, "agreement": "They agree on its sign, and span 0.29 eV (13% of ωB97M-V's).", "of_which_eV": {"spin–orbit": 0.0}}, "the_ion's_relaxation_from_the_neutral's_structure_in_ωB97M-V_eV": -0.58, "the_extra_electron's_orbital_in_the_relaxed_anion_in_ωB97M-V": {"percent_on": {"Fe 3d": 51, "Fe 4s": 45}, "rms_radius_Å": 1.5, "without_that_electron_it_is_a": "quintet"}, "notes": ["Fe(OAc)2⁻ has 2 stretched or broken Fe–O bonds (3.28, 3.31 Å).", "A spectrum is unlikely to show the adiabatic value, since that form is so unlike the neutral, and a barrier may lie between them."]}, "breaking": {"a_threshold_is": "The least energy that an electron has to bring, for two parts at rest in their lowest forms. An ion can appear later than that, since no barrier or rate of breaking is calculated, and attachment happens only at the molecule's resonances, which aren't calculated either. A negative threshold means that the step gives out energy. To break a bond into neutrals or an ion pair, an electron usually has to excite the molecule first, which can take several eV more than the energy given. Only the breaks that are listed were calculated, and another, such as one within a ligand or the loss of H2 or HX, may need less.", "breaks": [{"parts": [{"species": "Fe(OAc)", "name": "(acetato)iron", "spins": {"Fe(OAc)": "sextet"}, "notes": ["Its ions weren't calculated here."]}, {"species": "OAc", "name": "the neutral radical of the acetato ligand", "spins": {"OAc": "doublet", "OAc⁺": "singlet", "OAc⁻": "singlet"}, "in_ωB97M-V_eV": {"adiabatic ionisation energy, to OAc⁺ (rearranged)": 7.61, "adiabatic electron affinity": 3.23}, "notes": ["OAc⁺ has 1 stretched or broken C–C bond (2.47 Å) and 1 new C–O contact at a bonding distance (1.56 Å).", "In the search's def2-SVP, the lowest form with the neutral's bonds is a triplet 3.3 eV higher, which may not be a minimum."]}], "thresholds": [{"bond dissociation energy at 0 K": "Fe(OAc)2 → Fe(OAc) + OAc", "eV": {"ωB97M-V": 5.08, "PBE0-D3(BJ)": 4.67, "r²SCAN-D4": 4.51, "B2GP-PLYP-D3(BJ)": 4.87}, "agreement": "They agree on its sign, and span 0.57 eV (11% of ωB97M-V's).", "of_which_eV": {"zero-point": -0.12, "spin–orbit": 0.0}}, {"dissociative ionisation": "e⁻ + Fe(OAc)2 → Fe(OAc) + OAc⁺ (rearranged) + 2 e⁻", "eV": {"ωB97M-V": 12.68, "PBE0-D3(BJ)": 12.55, "r²SCAN-D4": 12.52, "B2GP-PLYP-D3(BJ)": 12.49}, "agreement": "They agree on its sign, and span 0.19 eV (1% of ωB97M-V's).", "of_which_eV": {"zero-point": -0.02, "spin–orbit": 0.0}, "dissociation_energy_of_Fe(OAc)2⁺_into_these_in_ωB97M-V_eV": 4.4}, {"dissociative attachment": "e⁻ + Fe(OAc)2 → Fe(OAc) + OAc⁻", "eV": {"ωB97M-V": 1.85, "PBE0-D3(BJ)": 1.66, "r²SCAN-D4": 1.64, "B2GP-PLYP-D3(BJ)": 1.7}, "agreement": "They agree on its sign, and span 0.21 eV (11% of ωB97M-V's).", "of_which_eV": {"zero-point": -0.08, "spin–orbit": 0.0}, "dissociation_energy_of_Fe(OAc)2⁻_into_these_in_ωB97M-V_eV": 2.74}]}], "notes": ["Some or all of the channels that give an ion of Fe(OAc) are missing here, and they may need much less than those given."]}, "structures": [{"species": "Fe(OAc)2", "spin": "quintet", "⟨S²⟩_in_ωB97M-V": 6.01, "spins_relaxed": ["triplet", "quintet"], "in_ωB97X-D3(BJ)": {"parts": [{"part": "Fe", "count": 1, "Hirshfeld_charge_e": 0.54, "Hirshfeld_spin": 3.71}, {"part": "OAc", "count": 2, "distances_Å": {"Fe–O": [2.066, 2.067]}, "Hirshfeld_charge_e": -0.27, "Hirshfeld_spin": 0.15}], "angles_degrees": {"O–Fe–O": [64, 136]}, "zero_point_energy_eV": 2.798, "atoms_Å": "Fe 0.000 0.000 0.000; O 1.732 0.697 -0.888; C 1.123 0.720 -2.006; C 1.832 1.133 -3.264; O -0.096 0.354 -2.033; H 2.651 1.825 -3.033; H 1.122 1.578 -3.973; H 2.260 0.229 -3.725; O -1.133 0.496 1.654; C -1.122 -0.728 2.003; C -1.796 -1.171 3.270; O -0.501 -1.558 1.264; H -2.035 -2.241 3.226; H -2.696 -0.570 3.451; H -1.098 -1.000 4.105"}}, {"species": "Fe(OAc)2⁺", "spin": "sextet", "⟨S²⟩_in_ωB97M-V": 8.76, "spins_relaxed": ["doublet", "quartet", "sextet"], "electronic_energies_of_other_low_spins_over_this_one_eV": {"quartet": {"ωB97M-V": 0.23, "PBE0-D3(BJ)": 0.26, "r²SCAN-D4": 0.12, "B2GP-PLYP-D3(BJ)": 0.29}}, "starts_relaxed": {"by the learned potential": 44, "by DFT": 6}, "in_ωB97X-D3(BJ)": {"parts": [{"part": "Fe", "count": 1, "Hirshfeld_charge_e": 0.85, "Hirshfeld_spin": 4.18}, {"part": "OAc", "count": 2, "distances_Å": {"Fe–O": [1.932, 1.933]}, "Hirshfeld_charge_e": 0.08, "Hirshfeld_spin": 0.41}], "angles_degrees": {"O–Fe–O": [68, 133]}, "zero_point_energy_eV": 2.81, "atoms_Å": "Fe 0.000 0.000 0.000; O 1.633 0.706 -0.756; C 1.076 0.692 -1.919; C 1.772 1.108 -3.156; O -0.139 0.256 -1.910; H 2.617 1.766 -2.919; H 1.060 1.584 -3.845; H 2.154 0.194 -3.642; O -1.109 0.525 1.493; C -1.081 -0.694 1.916; C -1.753 -1.134 3.158; O -0.389 -1.488 1.170; H -2.021 -2.196 3.089; H -2.626 -0.501 3.362; H -1.031 -1.009 3.983"}}, {"species": "Fe(OAc)2⁻", "spin": "quartet", "⟨S²⟩_in_ωB97M-V": 3.85, "spins_relaxed": ["doublet", "quartet", "sextet"], "starts_relaxed": {"by the learned potential": 60, "by DFT": 7}, "in_ωB97X-D3(BJ)": {"parts": [{"part": "Fe", "count": 1, "Hirshfeld_charge_e": 0.1, "Hirshfeld_spin": 2.91}, {"part": "OAc", "count": 1, "distances_Å": {"Fe–O": [1.898, 3.278]}, "Hirshfeld_charge_e": -0.55, "Hirshfeld_spin": 0.05}, {"part": "OAc", "count": 1, "distances_Å": {"Fe–O": [1.895, 3.315]}, "Hirshfeld_charge_e": -0.55, "Hirshfeld_spin": 0.04}], "angles_degrees": {"O–Fe–O": [41, 42, 138, 139, 178, 180]}, "zero_point_energy_eV": 2.76, "atoms_Å": "Fe 0.000 0.000 0.000; O 2.135 2.143 -1.263; C 1.638 1.305 -2.011; C 2.002 1.280 -3.497; O 0.792 0.381 -1.682; H 2.723 2.074 -3.737; H 1.090 1.408 -4.101; H 2.428 0.297 -3.755; O -0.791 -0.376 1.680; C -1.663 -1.262 2.041; C -1.982 -1.212 3.537; O -2.215 -2.086 1.315; H -2.739 -1.963 3.802; H -2.341 -0.206 3.804; H -1.060 -1.392 4.113"}}], "notes_on_the_results": {"doubts": ["In the reference determinant of B2GP-PLYP-D3(BJ), Fe(OAc)2⁻ is a mixture of spins (⟨S²⟩ is 4.25, against 3.75 for a pure quartet), which makes B2GP-PLYP-D3(BJ) less sure.", "The quartet of Fe(OAc) lies too close to its sextet to be sure of its spin.", "In the reference determinant of B2GP-PLYP-D3(BJ), Fe(OAc)2⁻ at the neutral's structure is a mixture of spins (⟨S²⟩ is 4.73, against 3.75 for a pure quartet), which makes B2GP-PLYP-D3(BJ) less sure.", "In B2GP-PLYP-D3(BJ), Fe(OAc)2⁻ at the neutral's structure slid away from the electronic state that it started in."]}, "run_times": ["ωB97X-D3(BJ) relaxations of a neutral species, with its vibrations, and its single points in four functionals and with spin–orbit coupling, and its ions at that structure, its Hartree–Fock orbitals and its dipole in small fields, in PySCF (15 atoms): 2,078 s on 8 vCPUs (AMD EPYC).", "search over the ions' shapes, conformers and spins, with the learned potential OrbMol-v2, 2 runs (7 to 15 atoms): 53 to 121 s each on 4 vCPUs (AMD EPYC).", "ωB97X-D3(BJ) relaxations of a cation, with its vibrations, and its single points in four functionals and with spin–orbit coupling, in PySCF (15 atoms): 2,651 s on 8 vCPUs (AMD EPYC).", "ωB97X-D3(BJ) relaxations of an anion, with its vibrations, and its single points in four functionals and with spin–orbit coupling, in PySCF (15 atoms): 4,841 s on 8 vCPUs (AMD EPYC).", "ωB97X-D3(BJ) relaxations of an anion, with a single point in ωB97M-V, in PySCF (15 atoms): 176 s on 8 vCPUs (AMD EPYC).", "ωB97X-D3(BJ) relaxations of a neutral species, with its vibrations, and its single points in four functionals and with spin–orbit coupling, in PySCF (8 atoms): 992 s on 4 vCPUs (AMD EPYC).", "ωB97X-D3(BJ) relaxations of a neutral species, with its vibrations, and its single points in four functionals and with spin–orbit coupling, and its ions at that structure, its Hartree–Fock orbitals and its dipole in small fields, in PySCF (7 atoms): 346 s on 4 vCPUs (AMD EPYC).", "ωB97X-D3(BJ) relaxations of a cation, with its vibrations, and its single points in four functionals and with spin–orbit coupling, in PySCF (7 atoms): 206 s on 4 vCPUs (AMD EPYC).", "ωB97X-D3(BJ) relaxations of an anion, with its vibrations, and its single points in four functionals and with spin–orbit coupling, in PySCF (7 atoms): 265 s on 4 vCPUs (AMD EPYC)."]}